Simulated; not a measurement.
{"title": "Diffusion of Be through ScAl, by Sc vacancies", "series": ["Be in intermetallic compounds, on a host atom's site", "Guests in ScAl, on the Sc site"], "method": "Plane-wave PAW DFT in our DFT code, in a neutral periodic cell of the ideal crystal, of fixed size, at 0 K, with no zero-point energy or spin–orbit coupling. The learned potential PET-OMat-S 1.0 proposed starting structures, and gives none of the values. r²SCAN relaxed them with quicker settings: a 2×2×2 k-mesh, a smearing of 0.2 eV, coarser grids, larger cores for a host's late metals, and plane waves that fade out around 390 eV. r²SCAN's energies are single points at those structures, on a 5×5×5 mesh (interpolated from a coarser one) with that cutoff at 390 eV and a search for lower electronic and magnetic states, and are extrapolated from a smearing of 0.1 eV to none. PBEsol, RPBE and optB86b-vdW gave single points on the coarse mesh, with spin only where r²SCAN has moments and with those structures stretched to each one's own lattice, and take r²SCAN's correction for the mesh.", "search": "The potential found 8 forms and tried 72 paths between them. r²SCAN then made 13 relaxations, screened the saddles that could matter by single points, and made 12 climbing-image elastic bands, from bent starts. No saddle's vibrations were calculated. The search allows one vacancy, within 6.1 Å of the guest, and at most one host atom on a wrong site, so it leaves out clusters of vacancies. This is diffusion through the perfect lattice, while in a real film grain boundaries are often much faster.", "definitions": "The migration barrier is the highest saddle of the lowest path found on which the guest can travel without end, over the defect's lowest form. The pair has to travel as a whole, so the vacancy must also get round the guest, or leave it and come back. A binding energy is positive where the two attract. The activation energies are the highest saddle over the lone guest on its site, with and without the cost of making the vacancy, and hold at low temperature while few guests are paired. But where a vacancy costs less than the binding energy, most guests on these sites are paired in equilibrium, so the one with equilibrium vacancies counts from the pair, and equals the migration barrier. Clusters aren't allowed for. A guest that prefers another sort of site has to pay that difference too. A removed host atom goes to a reservoir at either of two limits. Each is where the host meets that pure element (hexagonal close-packed Sc; face-centred cubic Al) or, if that comes first, where the other element's vacancies cost nothing. Each method has its own limits, which are named as in r²SCAN. These are outer bounds, which ignore antisites, the host's other compounds and any that the guest would form. A relaxation volume is by how much the defect would swell a free crystal, and directions are on the conventional cell's three axes.", "known_errors": "Against measurements, the main method's activation energies with equilibrium vacancies, taken at a pure element's chemical potential or midway between the two and not at these records' narrower limits, were 51% off on average (2.25 eV, and at worst 101% too high, for Mo in MoSi₂) for 10 cases in TiC, ZrC, NbC, NiAl, MoSi₂, TiSi₂, CoSi₂ and TiN, and 9 were too high. That misses our mark for the values. The other functionals erred alike. The cell's size and the search's limits explain a part. The rest, which wasn't tested, is probably that real samples are off stoichiometry, and diffuse by clusters of defects or along boundaries. So diffusion in a real film may be many decades faster. The barrier wasn't checked apart from the other terms. In tests, a final mesh 1.6 times as dense moved 9 barriers by 0.01 eV on average (0.4% of their size, and 0.03 eV at most), and 21 vacancies' formation energies by 0.03 eV on average (1.4% of their size, and 0.13 eV at most). Cells of twice the size moved 14 barriers by 0.09 eV on average (3.0% of their size, and 0.39 eV at most), and 12 vacancies' formation energies by 0.07 eV on average (2.3% of their size, and 0.29 eV at most). VASP in our DFT code's place moved 7 barriers by 0.01 eV on average (0.3% of their size, and 0.02 eV at most), and 4 vacancies' formation energies by 0.01 eV on average (0.3% of their size, and 0.02 eV at most). The search can miss a lower path or form. Of 53 routes that a test searched again, twice as hard and with other potentials, 4 ended with a saddle or a resting form over 0.1 eV lower, and 2 with one that much higher, by up to 23% of the barrier. Binding energies are less sure in proportion. The denser mesh moved 7 of them by 0.03 eV on average (9% of their size, and 0.06 eV at most), and the larger cells moved 10 by 0.04 eV (10%, and 0.14 eV at most).", "doubts": ["Some of these results are doubtful; see the notes after them."], "host": {"name": "ScAl", "structure": "CsCl type", "space_group": "Pm-3m (221)", "r²SCAN lattice constants, Å": [3.371, 3.371, 3.371], "r²SCAN bulk modulus, GPa": 81, "supercell": "108 sites, at least 14.3 Å from their images", "formation energy, eV per atom": {"r²SCAN": -0.49, "PBEsol": -0.47, "RPBE": -0.43, "optB86b-vdW": -0.48}, "r²SCAN mean Bader charges, e": {"Sc": 1.28, "Al": -1.28}, "r²SCAN chemical potentials, in eV from the pure elements'": {"Sc-rich": {"Sc": 0.0, "Al": -0.98}, "Al-rich": {"Sc": -0.98, "Al": 0.0}}}, "values": {"migration barrier, eV": {"r²SCAN": 1.67, "PBEsol": 1.62, "RPBE": 1.44, "optB86b-vdW": 1.55}, "vacancy's formation energy, eV": {"against pure Sc": {"r²SCAN": 1.25, "PBEsol": 1.28, "RPBE": 1.04, "optB86b-vdW": 1.15}, "Sc-rich": {"r²SCAN": 1.25, "PBEsol": 1.28, "RPBE": 1.04, "optB86b-vdW": 1.15}, "Al-rich": {"r²SCAN": 0.26, "PBEsol": 0.35, "RPBE": 0.17, "optB86b-vdW": 0.2}}, "activation energy with equilibrium vacancies, eV": {"Sc-rich": {"r²SCAN": 2.72, "PBEsol": 2.72, "RPBE": 2.3, "optB86b-vdW": 2.5}, "Al-rich": {"r²SCAN": 1.74, "PBEsol": 1.78, "RPBE": 1.44, "optB86b-vdW": 1.55}}, "binding energy of the lowest pair, eV": {"r²SCAN": 0.19, "PBEsol": 0.19, "RPBE": 0.18, "optB86b-vdW": 0.2}, "activation energy at a fixed concentration of vacancies, eV": {"r²SCAN": 1.48, "PBEsol": 1.44, "RPBE": 1.27, "optB86b-vdW": 1.35}, "r²SCAN binding energy of a pair 4.77 Å apart, partly with the quicker settings, eV": -0.42, "the path's highest hop that moves the guest": {"in which": "an atom of Al moves 2.43 Å and the guest moves 2.22 Å", "its top over the lowest pair, eV": {"r²SCAN": 1.3, "PBEsol": 1.29, "RPBE": 1.11, "optB86b-vdW": 1.27}}, "directions": "That barrier is for travel in all three dimensions.", "agreement": "r²SCAN, PBEsol, RPBE and optB86b-vdW put the migration barrier from 1.44 to 1.67 eV, a spread of 14% of r²SCAN's value."}, "rates": {"about": "Each is log₁₀ of a rate in s⁻¹, as ν exp(−E/kT) with that functional's energy. ν is 3.3 THz, the frequency in a sine-shaped well of the limiting hop's r²SCAN height, length and mass. That leaves out the entropy and the number of equivalent hops, which can add two or more decades, and an error of 0.1 eV is 0.75 decades at 400 °C.", "one pair's passages over the highest saddle": {"100 °C": {"r²SCAN": -10.0, "PBEsol": -9.4, "RPBE": -6.9, "optB86b-vdW": -8.4}, "400 °C": {"r²SCAN": 0.0, "PBEsol": 0.4, "RPBE": 1.7, "optB86b-vdW": 0.9}, "800 °C": {"r²SCAN": 4.7, "PBEsol": 4.9, "RPBE": 5.8, "optB86b-vdW": 5.2}}}, "the lowest form, in r²SCAN": {"form": "The guest is on a site of Sc, 0.18 Å from its centre. Empty site: Sc (3.2 Å from the guest).", "guest's nearest atoms' distances, Å": {"Al": [2.59, 2.59, 2.59, 2.59, 2.64, 2.64, 2.64, 2.64], "Sc": [3.34, 3.34, 3.34, 3.34]}, "guest's Bader charge, e": 0.1, "guest's Bader volume, Å³": 10.8, "guest's moment, μB": 0.0, "relaxation volume, Å³": -21.7, "atoms around the guest (x y z from it, Å)": "Al -1.43 -1.42 1.63; Al 1.43 -1.42 1.62; Al -1.42 1.43 1.62; Al 1.43 1.43 1.62; Al -1.45 -1.45 -1.67; Al 1.45 -1.45 -1.67; Al -1.45 1.45 -1.66; Al 1.45 1.45 -1.66; Sc 0.00 -3.33 -0.07; Sc -3.34 0.00 -0.07; Sc 3.34 0.00 -0.07; Sc 0.00 3.34 -0.07"}, "the highest saddle, in r²SCAN": {"on a hop in which": "an atom of Sc moves 3.51 Å", "that atom's nearest atoms' distances, Å": {"Be": [2.59], "Al": [2.72, 2.73, 2.83, 3.34]}, "guest's nearest atoms' distances, Å": {"Sc": [2.58, 2.59, 2.66, 2.87, 2.88, 2.97], "Al": [2.68, 2.92, 2.95, 3.06, 3.29]}, "guest's Bader charge, e": -0.85, "guest's Bader volume, Å³": 17.0, "guest's moment, μB": 0.0, "relaxation volume, Å³": -14.6, "atoms around the guest (x y z from it, Å)": "Sc -1.75 1.38 1.31; Sc 0.05 -1.81 -1.84; Sc 1.91 1.34 1.28; Al -1.38 -1.92 1.25; Sc 1.59 -1.99 1.33; Sc -1.45 1.41 -2.05; Al 0.05 -0.15 2.91; Al -2.82 -0.60 -0.63; Sc 1.66 1.37 -2.04; Al 0.10 3.05 -0.22; Al 3.15 -0.64 -0.67"}, "path": {"about": "Energies here are r²SCAN's with the quicker settings, over form A, which is the lowest with the final ones. These hops can be repeated without end, and each round advances the guest by 2.38 Å along [1 0 1] on average.", "forms": {"A": {"energy, eV": 0.0, "form": "The guest is on a site of Sc, 0.18 Å from its centre. Empty site: Sc (3.2 Å from the guest)."}, "B": {"energy, eV": 0.34, "form": "The guest is on a site of Al, 0.6 Å from its centre. Empty or shared site: Sc (2.3 Å from the guest). An atom of Al (2.7 Å from the guest) stands on a site of Sc."}, "C": {"energy, eV": 0.72, "form": "The guest is on a site of Al, 0.59 Å from its centre. Empty or shared site: Sc (2.3 Å from the guest). An atom of Al (2.7 Å from the guest) stands on a site of Sc."}}, "hops": [{"from": "A", "to": "B", "in which": "an atom of Al moves 2.43 Å and the guest moves 2.22 Å", "top, eV": 1.27}, {"from": "B", "to": "C", "in which": "an atom of Sc moves 3.51 Å", "top, eV": 1.62}, {"from": "C", "to": "B", "in which": "an atom of Sc moves 3.51 Å", "top, eV": 1.62}, {"from": "B", "to": "A", "in which": "an atom of Al moves 2.43 Å and the guest moves 2.22 Å", "top, eV": 1.27}, {"from": "A", "to": "A", "in which": "the guest moves 3.01 Å", "top, eV": 1.25}]}, "notes_on_the_results": {"doubts": ["With the highest saddle the whole cell distorts (its far half by 0.16 Å), so that energy may depend much on the cell's size.", "In r²SCAN the guest and a vacancy on the Sc sites still repel by 0.42 eV when 4.77 Å apart. If that comes from the cell's size, that site's solution, binding and activation energies are off by up to as much.", "A host atom's hop limits the path, and atoms can take wrong sites well under its top. Cycles with two host atoms on wrong sites weren't tried, so the barrier is an upper bound."]}, "run_times": ["r²SCAN relaxation of the perfect supercell, in our DFT code (108 atoms): 83 s on 16 vCPUs (AMD EPYC).", "r²SCAN single points at the full cutoff, on the fine mesh with a search for lower electronic states, and on the coarse mesh, in our DFT code, 8 runs (107 to 108 atoms): 26 to 35 s each on one H100.", "single points in PBEsol, RPBE, optB86b-vdW, in our DFT code, 4 runs (107 to 108 atoms): 10 to 24 s each on one H100.", "relaxations of a reference crystal or molecule in each functional, in our DFT code, 8 runs (1 to 2 atoms): 5 to 22 s each on 8 vCPUs (AMD EPYC, Intel Xeon).", "a search for forms and paths with the learned potential PET-OMat-S 1.0, which only proposes structures (107 atoms): 420 s on 8 vCPUs (Intel Xeon).", "a stretch of the search for the lowest path, which is many r²SCAN relaxations and elastic bands, in our DFT code (107 atoms): 340 s on one H100.", "a search for single sites' forms with the learned potential PET-OMat-S 1.0, which only proposes structures, 2 runs (107 to 108 atoms): 32 to 115 s each on 4 vCPUs (Intel Xeon).", "r²SCAN relaxations of one site, in our DFT code, 2 runs (107 to 108 atoms): 94 to 159 s each on 8 vCPUs (AMD EPYC, AMD EPYC 9755)."]}